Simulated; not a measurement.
{"formula": "La2VN2", "space_group": "C2/m", "property": "magnetic moments under pressure", "method": {"name": "r²SCAN, from cells of slightly less and more volume with the shape and atoms relaxed, at 0 K", "program": "dft", "known_error": "In our tests of r²SCAN on three strongly magnetic metals, the net moment's fall with pressure was within 12% of the measured one in two of them, but three times too small in YFe₂, and in 29 crystals whose d ln m/d ln V was 1 or more, another meta-GGA found no magnetic order in half, and typically differed by a factor of two in the rest."}, "caution": "Some of these results are doubtful; see the notes after them.", "values": {"log_moment_slope_with_log_volume": null, "hydrostatic_bulk_modulus_GPa": 80.5}, "structure": {"cell": {"a": 11.24, "b": 5.416, "c": 6.717, "beta": 120.24}, "sites": [["La", "4i", 0.0395, 0, 0.2928], ["La", "4i", 0.3191, 0, 0.8707], ["V", "4i", 0.3647, 0, 0.3726], ["N", "4i", 0.1879, 0, 0.1112], ["N", "4i", 0.4963, 0, 0.7075]], "relaxed_in": "r²SCAN", "starting_structure": "a calculated one from the Alexandria database"}, "ground_state": {"method": "r²SCAN", "program": "dft", "energy_above_hull_meV_per_atom": 55, "magnetic_order": "antiferromagnetic", "kind_of_order_is_decided_in_this_method": false}, "notes_on_the_results": {"notes": ["With 2% less and more volume (steps of 0.02 in ln V), and the shape and atoms relaxed, in the same magnetic order, the pressure changes by +1.70 and −1.52 GPa, which is a bulk modulus of 80.5 GPa. Each 1% of volume changes a by 0.31%, b by 0.18% and c by 0.46%, and the angles too.", "The integral of the spin density's size, which is 0.14 μB per atom, changes by −11.27% when squeezed and by +21.09% when stretched. Those make no single slope, as where the spin state changes. The squeezed side alone gives a d ln m/d ln V of 5.64 and the stretched side 10.54, and neither counts as a result.", "The remaining notes are on the crystal's structure and ground state.", "The magnetic order is undecided, since the lowest states are too close to rank with confidence. DFT often gives a metal weak moments that the real one lacks, so this one's may not be real."]}, "run_times": {"this_property": ["r²SCAN relaxation in a fixed cell, 7 runs (20 atoms, 288 k-points, spin-polarised): from 43 s (3 steps) to 3.9 min (5 steps) on 16 vCPUs, summing to 17 min."]}}